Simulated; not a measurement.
{"formula": "CsRbGeOS2", "space_group": "C2/m", "property": "Bader charges", "method": {"name": "r²SCAN+rVV10, with Bader's analysis of the density", "program": "our DFT code", "known_error": "In our tests on over 100 crystals, our DFT code's and VASP's mean charges of an element differed by 0.01 e in the median, and by about 0.3 e at most, in perchlorates, where our DFT code's match a calculation with all the electrons."}, "notes": ["A Bader charge is not an oxidation state: in a salt it's usually smaller, and in an alloy it also counts how the atoms share the space.", "Our own script averages the atoms' charges, and gives any maximum of the density on a bond between two like atoms of a non-metal or metalloid to those atoms.", "The remaining notes are on the crystal's structure and ground state.", "The gap in r²SCAN+rVV10 is typically 20 to 30% too narrow, by our tests."], "values": {"mean_charges_e": {"Cs": 0.83, "Rb": 0.83, "Ge": 1.83, "O": -1.3, "S": -1.09}, "mean_basin_volumes_Å3": {"Cs": 38.2, "Rb": 30.4, "Ge": 11.4, "O": 19.1, "S": 37.8}}, "structure": {"cell": {"a": 13.896, "b": 6.836, "c": 9.489, "beta": 128.85}, "sites": [["Cs", "4i", 0.0624, 0, 0.3049], ["Rb", "4i", 0.3112, 0, 0.2024], ["Ge", "4i", 0.3925, 0, 0.833], ["O", "4g", 0, 0.3135, 0], ["S", "4i", 0.2182, 0, 0.7828], ["S", "4i", 0.3893, 0, 0.6033]], "relaxed_in": "r²SCAN+rVV10", "starting_structure": "a calculated one from the Open Quantum Materials Database"}, "ground_state": {"method": "r²SCAN+rVV10", "program": "our DFT code", "energy_above_hull_meV_per_atom": 13, "magnetic_order": "none"}, "run_times": {"this_property": ["Our DFT code, r²SCAN+rVV10 single point with Bader charges (12 atoms, 120 k-points): 17 s on 16 vCPUs (Intel Xeon)."]}}